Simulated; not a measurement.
{"formula": "Ca3Ni3Ga8", "space_group": "Immm", "property": "Bader charges", "method": {"name": "r²SCAN, with Bader's analysis of the density", "program": "our DFT code", "known_error": "In our tests on over 100 crystals, our DFT code's and VASP's mean charges of an element differed by 0.01 e in the median, and by about 0.3 e at most, in perchlorates, where our DFT code's match a calculation with all the electrons."}, "notes": ["Sites are numbered by element in the order of the structure's list, and are given only where an element's atoms differ by 0.05 e or more.", "A Bader charge is not an oxidation state: in a salt it's usually smaller, and in an alloy it also counts how the atoms share the space.", "Our own script averages the atoms' charges, and gives any maximum of the density on a bond between two like atoms of a non-metal or metalloid to those atoms.", "Electrons between the atoms, as in an electride, count as an atom's unless the density has a maximum there."], "structure": {"cell": {"a": 4.154, "b": 9.671, "c": 12.177}, "sites": [["Ca", "2a", 0, 0, 0], ["Ca", "4i", 0, 0, 0.3216], ["Ni", "2d", 0.5, 0, 0.5], ["Ni", "4h", 0, 0.2249, 0.5], ["Ga", "8l", 0, 0.2904, 0.1142], ["Ga", "8l", 0, 0.3576, 0.3312]], "relaxed_in": "r²SCAN", "starting_structure": "a calculated one from the Alexandria database"}, "values": {"mean_charges_e": {"Ca": 1.35, "Ni": -0.51, "Ga": -0.32}, "charges_of_unlike_sites_e": {"Ga1": -0.25, "Ga2": -0.38}, "mean_basin_volumes_Å3": {"Ca": 13.4, "Ni": 16.2, "Ga": 19.5}}, "ground_state": {"method": "r²SCAN", "program": "our DFT code", "energy_above_hull_meV_per_atom": 66, "magnetic_order": "none"}, "run_times": {"this_property": ["Our DFT code, r²SCAN single point with Bader charges (14 atoms, 375 k-points): 20 s on 16 vCPUs (Intel Xeon)."]}}